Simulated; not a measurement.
{"material": "Lu₃Si₅ on ZnTe(110)", "family": "semiconductors under one contact", "design": {"semiconductor": "ZnTe", "face": "(110)", "contact": "Lu3Si5"}, "name": "Lu₃Si₅ on ZnTe(110)", "semiconductor": "ZnTe", "semiconductor_face": "(110)", "contact": "Lu3Si5", "contact_structure": "AlB₂ type with ordered vacancies", "contact_space_group": "P-62m", "spin": "none, so any magnetic order is left out", "terminating_element": null, "segregated_element": null, "method": "Periodic cells of alternating semiconductor and contact, each with two interfaces and its own orientation of the contact, which takes the strain. The learned potential PET-MAD chose each cell's endings and arrangement. Our DFT code then relaxed all but the semiconductor's middle in r²SCAN (PAW, 480 eV). A barrier joins r²SCAN's Fermi level to the bulk's HSE06 band edges through the electrostatic potential in that middle, with spin–orbit coupling in the valence edge. It and the interface energy are means of the cell's two interfaces. The interface energy is against the bulk semiconductor and the strained contact, whose strain energy is the learned potential's, at the chemical potentials given, which are in the middle of any range that is left free, and against the pure element for any added atoms. That with no reservoir has each cell at the potentials that favour it least, of those that the two crystals allow. A relaxation has settled once its forces are under 0.12 eV/Å and the next step promises under 0.03 eV, or once they are under 0.35 eV/Å and two steps have gained under 0.03 eV.", "check_against_measurements": {"summary": "The calculated electron barriers were compared with 84 published values, for cleanly laid metals and a few silicides on 16 semiconductors, and their difference between two semiconductors under one contact was 0.42 eV off (root mean square), or 0.38 eV without two partly finished cases. Diamond, SiC, GaN and ZnO were then set aside, as their barriers had been 0.6 to 1.2 eV off in separate checks of changing the contact, and on the other eleven it was 0.30 eV off, against 0.58 eV for predicting none, with barriers that were 0.16 eV too low on average, and nearly 0.4 eV on ZnS, ZnTe and CdTe. The difference between two contacts on one III–V crystal was worse than predicting none, and so was that between two nitrides or other such compounds on Si or Ge. On Ge, counting a later comparison, six of the seven contacts that were calculated under 0.35 eV measure 0.49 to 0.60. The ordered alloys, InAs, GaSb, AlSb, AlP, BP, BAs, BeTe, CdSe, the polar faces of CdS, compound contacts on any of these but Si and Ge, hole barriers, interface energies and the effect of changing the face are unchecked.", "properties": {"electron barrier": {"bar": "missed, with an error in a change of 0.42 eV, against a bar of 0.40 and 1.50 for predicting no change, once two partly finished cases are counted", "least_change_taken_as_resolved": "0.45 eV"}}, "failed": {"a barrier's change between two contacts on one III–V crystal": "an error in a change of 0.22 eV, against a bar of 0.40 and 0.17 for predicting no change", "a barrier's change between two nitrides or other such compounds on Si or Ge": "an error in a change of 0.36 eV, against a bar of 0.40 and 0.26 for predicting no change"}}, "known_limit": "Where our DFT code holds a lanthanide's 4f shell in the core, it uses pslibrary's PAW files with an added f projector. That projector was set by agreement with VASP, so a repeat in VASP isn't wholly independent.", "notes": ["the 4f electrons of Lu are held in the core, as for a trivalent atom", "every interface is clean and at 0 K; the search lets the outer 3 to 4 Å of each crystal mix, which for a reactive metal can take up most or all of the contact, as that may be only 11 Å thick", "the search is short and can miss the lowest arrangement, and the barriers have no image lowering or band bending", "the k-mesh is shifted to leave out the zone's centre, so states at a band's very edge aren't sampled; a negative barrier means that the Fermi level lies in the band, and its size is rough", "VASP supplied the band edges' small steps from the k-mesh to the true extrema, and the spin–orbit shift"], "caution": "Some of these results are doubtful; see the notes after them.", "electron_barrier_eV": 0.99, "hole_barrier_eV": 0.97, "hse06_band_gap_eV": 1.96, "interface_energy_J_per_m2": -0.21, "interface_energy_with_no_reservoir_J_per_m2": 0.58, "values_are": "means over the cells", "cells_without_a_result": 0, "barrier_standard_error_eV": 0.22, "barrier_standard_error_is": "from these cells' scatter", "chemical_potentials_against_the_elements_eV": {"Zn": -0.57, "Te": -0.57, "Lu": -0.87, "Si": -0.52}, "cells": [{"contact_face": "(10-10)", "contact_strains_percent": [6.5, -5.1], "area_angstrom2": 52.9, "formula": "Lu20Si26Te26Zn21", "electron_barrier_eV": 1.35, "hole_barrier_eV": 0.61, "interface_energy_J_per_m2": -0.33, "rough_electron_barriers_at_the_semiconductors_upper_and_lower_faces_from_the_field_in_its_middle_eV": [1.75, 0.95], "k_mesh": [4, 4, 1], "largest_force_eV_per_angstrom": 0.044, "relaxation_settled": true, "thickest_mixed_layer_angstrom": 1.6, "contact_atoms": 46, "contact_atoms_over_3.6_angstrom_from_the_semiconductors": 30, "structure_from_the_learned_potential": {"lattice_angstrom": [[4.324, 6.115, 0.0], [-4.324, 6.115, 0.0], [2.139, 1.959, 42.81]], "species": ["Si", "Si", "Lu", "Lu", "Si", "Si", "Lu", "Lu", "Si", "Te", "Zn", "Lu", "Te", "Te", "Te", "Zn", "Zn", "Te", "Zn", "Te", "Te", "Zn", "Te", "Te", "Zn", "Zn", "Te", "Te", "Zn", "Zn", "Te", "Te", "Zn", "Zn", "Te", "Te", "Zn", "Zn", "Te", "Te", "Zn", "Zn", "Te", "Te", "Zn", "Zn", "Te", "Te", "Zn", "Zn", "Zn", "Zn", "Te", "Te", "Te", "Te", "Lu", "Te", "Si", "Lu", "Lu", "Si", "Si", "Si", "Si", "Lu", "Lu", "Lu", "Lu", "Si", "Si", "Si", "Si", "Lu", "Lu", "Si", "Si", "Si", "Si", "Si", "Si", "Lu", "Lu", "Lu", "Lu", "Si", "Si", "Si", "Si", "Lu", "Lu", "Si", "Si"], "cartesian_positions_angstrom": [[-2.225, 3.732, -16.496], [2.109, 3.714, -16.158], [-0.075, 5.56, -15.851], [-0.068, 11.689, -15.845], [-2.232, 7.508, -15.71], [2.091, 7.528, -15.693], [-0.113, 8.75, -14.149], [-0.017, 2.489, -14.06], [1.98, 4.633, -13.989], [-2.246, 4.666, -13.695], [3.551, 5.415, -12.315], [0.036, 5.788, -12.251], [-2.127, 7.82, -11.966], [2.202, 7.724, -11.875], [0.02, 10.764, -9.862], [-2.074, 9.162, -9.691], [2.14, 9.183, -9.651], [0.026, 4.532, -9.622], [-0.003, 12.223, -7.588], [-2.16, 7.632, -7.565], [2.153, 7.63, -7.554], [-0.006, 6.136, -7.5], [0.0, 10.701, -5.405], [0.0, 4.586, -5.405], [2.162, 3.057, -5.405], [-2.162, 3.057, -5.405], [-2.162, 7.643, -3.243], [2.162, 7.643, -3.243], [-4.324, 6.115, -3.243], [0.0, 6.115, -3.243], [0.0, 10.701, -1.081], [0.0, 4.586, -1.081], [-2.162, 9.172, -1.081], [-2.162, 3.057, -1.081], [-2.162, 7.643, 1.081], [2.162, 7.643, 1.081], [-4.324, 6.115, 1.081], [0.0, 6.115, 1.081], [0.0, 10.701, 3.243], [0.0, 4.586, 3.243], [-2.162, 9.172, 3.243], [-2.162, 3.057, 3.243], [-2.162, 7.643, 5.405], [2.162, 7.643, 5.405], [-4.324, 6.115, 5.405], [0.0, 6.115, 5.405], [0.003, 4.568, 7.53], [-0.008, 10.688, 7.555], [-2.164, 9.164, 7.553], [2.154, 9.153, 7.655], [0.022, 6.32, 9.466], [0.012, 0.086, 9.626], [-2.164, 7.709, 9.685], [2.188, 7.746, 9.939], [-0.04, 10.621, 11.885], [0.056, 5.142, 11.938], [0.488, 7.897, 12.939], [-2.812, 7.798, 13.155], [-1.027, 2.201, 13.804], [-2.198, 4.842, 13.925], [2.162, 4.564, 13.996], [-0.044, 5.859, 15.496], [-0.065, 11.784, 15.646], [-0.02, 9.41, 15.652], [-0.159, 3.468, 15.703], [-2.294, 7.663, 16.11], [2.121, 7.604, 16.189], [-2.282, 4.553, 17.632], [2.101, 4.532, 17.614], [-0.102, 6.496, 17.762], [-0.083, 0.397, 17.817], [-0.076, 8.814, 18.025], [-0.105, 2.739, 18.056], [-2.248, 7.44, 19.596], [2.061, 7.425, 19.613], [-0.09, 4.974, 19.574], [-0.088, 11.067, 19.616], [-0.091, 8.808, 20.962], [-0.091, 2.681, 20.977], [-0.096, 6.491, 21.445], [-0.091, 0.366, 21.462], [2.055, 4.517, 21.524], [-2.24, 4.519, 21.525], [-2.241, 7.559, 23.2], [2.055, 7.56, 23.195], [-0.092, 9.563, 23.227], [-0.09, 3.409, 23.244], [-0.089, 11.872, 23.763], [-0.089, 5.701, 23.753], [2.106, 4.315, 25.137], [-2.287, 4.314, 25.135], [-0.096, 8.12, 25.137], [-0.091, 1.984, 25.146]]}, "structure_relaxed_in_r2scan": {"lattice_angstrom": [[4.324, 6.115, 0.0], [-4.324, 6.115, 0.0], [2.139, 1.893, 42.902]], "species": ["Si", "Si", "Lu", "Lu", "Si", "Si", "Lu", "Lu", "Si", "Te", "Zn", "Lu", "Te", "Te", "Te", "Zn", "Zn", "Te", "Zn", "Te", "Te", "Zn", "Te", "Te", "Zn", "Zn", "Te", "Te", "Zn", "Zn", "Te", "Te", "Zn", "Zn", "Te", "Te", "Zn", "Zn", "Te", "Te", "Zn", "Zn", "Te", "Te", "Zn", "Zn", "Te", "Te", "Zn", "Zn", "Zn", "Zn", "Te", "Te", "Te", "Te", "Lu", "Te", "Si", "Lu", "Lu", "Si", "Si", "Si", "Si", "Lu", "Lu", "Lu", "Lu", "Si", "Si", "Si", "Si", "Lu", "Lu", "Si", "Si", "Si", "Si", "Si", "Si", "Lu", "Lu", "Lu", "Lu", "Si", "Si", "Si", "Si", "Lu", "Lu", "Si", "Si"], "cartesian_positions_angstrom": [[-2.222, 3.838, -16.688], [2.099, 3.707, -16.119], [-0.059, 5.576, -15.872], [-0.074, 11.701, -15.809], [-2.214, 7.482, -15.657], [2.124, 7.658, -15.732], [-0.125, 8.716, -14.064], [0.037, 2.385, -13.949], [1.921, 4.644, -13.94], [-2.121, 4.556, -13.796], [3.737, 5.625, -12.568], [-0.003, 5.736, -12.158], [-2.15, 7.696, -11.884], [2.113, 7.683, -11.812], [-0.014, 10.806, -9.933], [-2.044, 9.154, -9.684], [2.058, 9.196, -9.637], [0.009, 4.451, -9.57], [-0.011, 12.202, -7.626], [-2.16, 7.623, -7.554], [2.142, 7.628, -7.541], [-0.01, 6.127, -7.51], [0.0, 10.701, -5.405], [0.0, 4.586, -5.405], [2.162, 3.057, -5.405], [-2.162, 3.057, -5.405], [-2.162, 7.643, -3.243], [2.162, 7.643, -3.243], [-4.324, 6.115, -3.243], [0.0, 6.115, -3.243], [0.0, 10.701, -1.081], [0.0, 4.586, -1.081], [-2.162, 9.172, -1.081], [-2.162, 3.057, -1.081], [-2.162, 7.643, 1.081], [2.162, 7.643, 1.081], [-4.324, 6.115, 1.081], [0.0, 6.115, 1.081], [0.0, 10.701, 3.243], [0.0, 4.586, 3.243], [-2.162, 9.172, 3.243], [-2.162, 3.057, 3.243], [-2.162, 7.643, 5.405], [2.162, 7.643, 5.405], [-4.324, 6.115, 5.405], [0.0, 6.115, 5.405], [0.013, 4.572, 7.525], [-0.003, 10.69, 7.548], [-2.159, 9.168, 7.535], [2.164, 9.16, 7.652], [0.037, 6.323, 9.463], [0.033, 0.098, 9.611], [-2.147, 7.72, 9.658], [2.206, 7.756, 9.934], [-0.067, 10.619, 11.871], [0.041, 5.164, 11.94], [0.549, 7.906, 12.86], [-2.862, 7.79, 13.114], [-1.015, 2.224, 13.807], [-2.22, 4.83, 13.911], [2.149, 4.516, 13.992], [-0.056, 5.868, 15.462], [-0.07, 11.721, 15.659], [-0.032, 9.357, 15.632], [-0.166, 3.466, 15.711], [-2.338, 7.641, 16.073], [2.144, 7.574, 16.205], [-2.287, 4.544, 17.593], [2.108, 4.522, 17.559], [-0.112, 6.478, 17.744], [-0.081, 0.389, 17.815], [-0.073, 8.785, 18.069], [-0.112, 2.724, 18.123], [-2.256, 7.389, 19.594], [2.076, 7.351, 19.619], [-0.095, 4.976, 19.579], [-0.106, 11.131, 19.65], [-0.084, 8.826, 20.962], [-0.098, 2.694, 20.99], [-0.101, 6.497, 21.446], [-0.091, 0.379, 21.525], [2.03, 4.551, 21.617], [-2.235, 4.556, 21.613], [-2.231, 7.611, 23.168], [2.042, 7.595, 23.189], [-0.086, 9.578, 23.256], [-0.091, 3.398, 23.29], [-0.092, 11.902, 23.83], [-0.109, 5.706, 23.725], [2.118, 4.26, 25.195], [-2.291, 4.279, 25.203], [-0.092, 8.149, 25.179], [-0.083, 1.985, 25.211]]}}, {"contact_face": "(10-10)", "contact_strains_percent": [6.5, -5.1], "area_angstrom2": 52.9, "formula": "Lu15Si19Te24Zn21", "electron_barrier_eV": 0.58, "hole_barrier_eV": 1.38, "interface_energy_J_per_m2": -0.32, "rough_electron_barriers_at_the_semiconductors_upper_and_lower_faces_from_the_field_in_its_middle_eV": [0.63, 0.53], "k_mesh": [4, 4, 1], "largest_force_eV_per_angstrom": 0.098, "relaxation_settled": true, "thickest_mixed_layer_angstrom": 0.5, "contact_atoms": 34, "contact_atoms_over_3.6_angstrom_from_the_semiconductors": 25, "structure_from_the_learned_potential": {"lattice_angstrom": [[4.324, 6.115, 0.0], [-4.324, 6.115, 0.0], [0.01, -5.435, 37.861]], "species": ["Lu", "Lu", "Si", "Si", "Si", "Si", "Zn", "Lu", "Lu", "Te", "Te", "Te", "Te", "Zn", "Zn", "Zn", "Zn", "Te", "Te", "Te", "Te", "Zn", "Zn", "Te", "Te", "Zn", "Zn", "Te", "Te", "Zn", "Zn", "Te", "Te", "Zn", "Zn", "Te", "Te", "Zn", "Zn", "Te", "Te", "Zn", "Zn", "Te", "Zn", "Zn", "Te", "Zn", "Te", "Te", "Zn", "Lu", "Te", "Te", "Lu", "Lu", "Si", "Si", "Si", "Si", "Si", "Lu", "Lu", "Lu", "Lu", "Si", "Si", "Si", "Si", "Lu", "Lu", "Si", "Si", "Si", "Si", "Si", "Si", "Lu", "Lu"], "cartesian_positions_angstrom": [[-2.12, 7.714, -14.615], [2.103, 7.714, -14.617], [-0.006, 11.97, -14.296], [-0.007, 5.84, -14.23], [-0.007, 3.504, -14.116], [-0.006, 9.638, -14.049], [-0.011, 1.501, -12.54], [2.146, 4.655, -12.512], [-2.16, 4.655, -12.511], [-1.955, 7.61, -11.57], [1.933, 7.61, -11.573], [0.001, 4.611, -9.919], [0.001, 10.805, -9.911], [2.185, 3.121, -9.486], [-2.177, 3.119, -9.488], [0.0, 6.056, -7.61], [0.001, 12.194, -7.592], [-2.154, 7.59, -7.506], [2.155, 7.589, -7.507], [0.0, 10.701, -5.405], [0.0, 4.586, -5.405], [2.162, 3.057, -5.405], [-2.162, 3.057, -5.405], [-2.162, 7.643, -3.243], [2.162, 7.643, -3.243], [-4.324, 6.115, -3.243], [0.0, 6.115, -3.243], [0.0, 10.701, -1.081], [0.0, 4.586, -1.081], [-2.162, 9.172, -1.081], [-2.162, 3.057, -1.081], [-2.162, 7.643, 1.081], [2.162, 7.643, 1.081], [-4.324, 6.115, 1.081], [0.0, 6.115, 1.081], [0.0, 10.701, 3.243], [0.0, 4.586, 3.243], [-2.162, 9.172, 3.243], [-2.162, 3.057, 3.243], [-2.162, 7.643, 5.405], [2.162, 7.643, 5.405], [-4.324, 6.115, 5.405], [0.0, 6.115, 5.405], [0.002, 4.497, 7.5], [-2.111, 9.164, 7.543], [2.116, 9.164, 7.544], [0.0, 10.741, 7.618], [0.007, 6.045, 9.53], [2.171, 7.704, 9.764], [-2.161, 7.703, 9.762], [0.006, 12.224, 9.81], [0.004, 8.039, 11.709], [-0.001, 5.018, 12.057], [-0.001, 11.015, 12.171], [-2.085, 5.495, 14.241], [2.086, 5.494, 14.242], [0.003, 7.967, 14.445], [0.004, 4.022, 15.607], [0.006, 10.263, 15.678], [0.001, 0.481, 15.858], [0.002, 6.348, 16.104], [-2.132, 8.369, 16.312], [2.138, 8.369, 16.314], [2.208, 5.338, 17.835], [-2.201, 5.337, 17.833], [0.002, 3.384, 17.91], [0.002, 9.47, 17.954], [0.006, 1.059, 18.234], [0.005, 7.149, 18.388], [-2.19, 8.538, 19.764], [2.191, 8.537, 19.765], [0.007, 4.891, 19.754], [0.006, 11.057, 19.775], [0.004, 1.035, 21.254], [0.005, 7.15, 21.207], [0.002, 3.366, 21.579], [0.003, 9.458, 21.542], [-2.157, 5.339, 21.743], [2.166, 5.338, 21.744]]}, "structure_relaxed_in_r2scan": {"lattice_angstrom": [[4.324, 6.115, 0.0], [-4.324, 6.115, 0.0], [0.01, -5.383, 37.938]], "species": ["Lu", "Lu", "Si", "Si", "Si", "Si", "Zn", "Lu", "Lu", "Te", "Te", "Te", "Te", "Zn", "Zn", "Zn", "Zn", "Te", "Te", "Te", "Te", "Zn", "Zn", "Te", "Te", "Zn", "Zn", "Te", "Te", "Zn", "Zn", "Te", "Te", "Zn", "Zn", "Te", "Te", "Zn", "Zn", "Te", "Te", "Zn", "Zn", "Te", "Zn", "Zn", "Te", "Zn", "Te", "Te", "Zn", "Lu", "Te", "Te", "Lu", "Lu", "Si", "Si", "Si", "Si", "Si", "Lu", "Lu", "Lu", "Lu", "Si", "Si", "Si", "Si", "Lu", "Lu", "Si", "Si", "Si", "Si", "Si", "Si", "Lu", "Lu"], "cartesian_positions_angstrom": [[-2.097, 7.685, -14.674], [2.084, 7.685, -14.675], [-0.008, 11.954, -14.292], [-0.008, 5.807, -14.222], [-0.006, 3.476, -14.152], [-0.007, 9.629, -14.116], [-0.007, 1.52, -12.577], [2.167, 4.642, -12.578], [-2.181, 4.642, -12.579], [-1.964, 7.616, -11.576], [1.948, 7.617, -11.576], [-0.001, 4.618, -9.876], [-0.001, 10.783, -9.861], [2.165, 3.125, -9.506], [-2.165, 3.124, -9.507], [0.0, 6.066, -7.633], [0.0, 12.202, -7.621], [-2.156, 7.607, -7.496], [2.156, 7.607, -7.496], [0.0, 10.701, -5.405], [0.0, 4.586, -5.405], [2.162, 3.057, -5.405], [-2.162, 3.057, -5.405], [-2.162, 7.643, -3.243], [2.162, 7.643, -3.243], [-4.324, 6.115, -3.243], [0.0, 6.115, -3.243], [0.0, 10.701, -1.081], [0.0, 4.586, -1.081], [-2.162, 9.172, -1.081], [-2.162, 3.057, -1.081], [-2.162, 7.643, 1.081], [2.162, 7.643, 1.081], [-4.324, 6.115, 1.081], [0.0, 6.115, 1.081], [0.0, 10.701, 3.243], [0.0, 4.586, 3.243], [-2.162, 9.172, 3.243], [-2.162, 3.057, 3.243], [-2.162, 7.643, 5.405], [2.162, 7.643, 5.405], [-4.324, 6.115, 5.405], [0.0, 6.115, 5.405], [0.002, 4.503, 7.476], [-2.107, 9.162, 7.569], [2.11, 9.162, 7.57], [0.001, 10.748, 7.605], [0.003, 6.025, 9.53], [2.168, 7.688, 9.742], [-2.164, 7.687, 9.742], [0.002, 12.206, 9.857], [0.002, 8.04, 11.717], [0.002, 4.99, 11.987], [0.002, 10.996, 12.186], [-2.062, 5.463, 14.238], [2.066, 5.462, 14.237], [0.003, 7.846, 14.389], [0.002, 3.973, 15.602], [0.001, 10.294, 15.718], [0.003, 0.489, 15.846], [0.003, 6.313, 16.099], [-2.104, 8.354, 16.309], [2.109, 8.354, 16.308], [2.2, 5.314, 17.768], [-2.194, 5.315, 17.768], [0.002, 3.41, 17.912], [0.002, 9.493, 17.958], [0.003, 1.08, 18.228], [0.003, 7.142, 18.362], [-2.204, 8.61, 19.762], [2.208, 8.61, 19.762], [0.004, 4.938, 19.738], [0.004, 11.091, 19.767], [0.003, 1.046, 21.303], [0.003, 7.176, 21.259], [0.002, 3.397, 21.6], [0.002, 9.49, 21.563], [-2.139, 5.336, 21.864], [2.144, 5.336, 21.864]]}}, {"contact_face": "(10-10)", "contact_strains_percent": [6.5, -5.1], "area_angstrom2": 79.3, "formula": "Lu28Si37Te42Zn40", "electron_barrier_eV": 1.04, "hole_barrier_eV": 0.92, "interface_energy_J_per_m2": 0.02, "rough_electron_barriers_at_the_semiconductors_upper_and_lower_faces_from_the_field_in_its_middle_eV": [1.36, 0.71], "k_mesh": [4, 4, 1], "largest_force_eV_per_angstrom": 0.097, "relaxation_settled": true, "thickest_mixed_layer_angstrom": 0.6, "contact_atoms": 65, "contact_atoms_over_3.6_angstrom_from_the_semiconductors": 47, "structure_from_the_learned_potential": {"lattice_angstrom": [[4.324, 6.115, 0.0], [-8.647, 6.115, 0.0], [1.851, 2.371, 45.725]], "species": ["Si", "Si", "Lu", "Lu", "Lu", "Si", "Si", "Si", "Si", "Lu", "Lu", "Lu", "Zn", "Lu", "Zn", "Te", "Te", "Te", "Te", "Te", "Zn", "Zn", "Te", "Zn", "Zn", "Zn", "Te", "Te", "Zn", "Te", "Te", "Te", "Zn", "Te", "Zn", "Zn", "Te", "Te", "Te", "Zn", "Zn", "Zn", "Te", "Te", "Te", "Zn", "Zn", "Zn", "Te", "Te", "Te", "Zn", "Zn", "Zn", "Te", "Te", "Te", "Zn", "Zn", "Zn", "Te", "Te", "Te", "Zn", "Zn", "Zn", "Te", "Te", "Te", "Zn", "Zn", "Zn", "Te", "Zn", "Te", "Zn", "Zn", "Te", "Zn", "Te", "Te", "Zn", "Te", "Zn", "Zn", "Te", "Zn", "Zn", "Te", "Te", "Te", "Zn", "Te", "Te", "Zn", "Si", "Lu", "Lu", "Lu", "Si", "Si", "Si", "Si", "Si", "Si", "Lu", "Lu", "Lu", "Lu", "Lu", "Lu", "Si", "Si", "Si", "Si", "Si", "Si", "Lu", "Lu", "Lu", "Si", "Si", "Si", "Si", "Si", "Si", "Si", "Si", "Si", "Lu", "Lu", "Lu", "Lu", "Lu", "Lu", "Si", "Si", "Si", "Si", "Si", "Si", "Lu", "Lu", "Lu", "Si", "Si", "Si"], "cartesian_positions_angstrom": [[-3.271, 5.026, -17.307], [-4.771, 9.03, -17.073], [-2.222, 7.713, -17.267], [-3.63, 11.636, -17.263], [-0.74, 3.784, -17.171], [0.43, 6.413, -16.993], [-5.459, 4.218, -16.793], [2.703, 7.17, -16.849], [-7.014, 8.28, -16.79], [2.181, 4.674, -15.482], [-3.498, 2.641, -15.421], [-5.154, 6.672, -15.401], [-2.385, 5.774, -15.078], [-0.014, 1.561, -14.503], [-2.237, 8.334, -14.432], [-3.84, 10.869, -14.108], [-0.363, 4.434, -13.946], [-4.36, 4.582, -13.468], [2.127, 7.555, -12.206], [-6.461, 7.86, -12.165], [-8.537, 6.142, -11.809], [-0.061, 6.102, -11.769], [-2.149, 7.714, -11.78], [-4.351, 6.315, -11.515], [-2.187, 2.975, -9.886], [-6.475, 9.2, -9.804], [-0.03, 4.518, -9.724], [-4.312, 10.735, -9.724], [-2.137, 9.244, -9.632], [-4.296, 4.592, -9.58], [2.144, 7.646, -7.647], [-6.479, 7.668, -7.633], [0.0, 6.095, -7.55], [-2.148, 7.646, -7.553], [-0.005, 0.03, -7.531], [-4.312, 6.16, -7.471], [-4.324, 4.586, -5.405], [-4.324, 10.701, -5.405], [0.0, 4.586, -5.405], [-2.162, 9.172, -5.405], [-6.486, 9.172, -5.405], [-2.162, 3.057, -5.405], [-2.162, 7.643, -3.243], [-6.486, 7.643, -3.243], [-2.162, 1.529, -3.243], [-4.324, 6.115, -3.243], [-8.647, 6.115, -3.243], [0.0, 6.115, -3.243], [-4.324, 4.586, -1.081], [-4.324, 10.701, -1.081], [0.0, 4.586, -1.081], [-2.162, 9.172, -1.081], [-6.486, 9.172, -1.081], [-2.162, 3.057, -1.081], [-2.162, 7.643, 1.081], [-6.486, 7.643, 1.081], [-2.162, 1.529, 1.081], [-4.324, 6.115, 1.081], [-8.647, 6.115, 1.081], [0.0, 6.115, 1.081], [-4.324, 4.586, 3.243], [-4.324, 10.701, 3.243], [0.0, 4.586, 3.243], [-2.162, 9.172, 3.243], [-6.486, 9.172, 3.243], [-2.162, 3.057, 3.243], [-2.162, 7.643, 5.405], [-6.486, 7.643, 5.405], [-2.162, 1.529, 5.405], [-4.324, 6.115, 5.405], [-8.647, 6.115, 5.405], [0.0, 6.115, 5.405], [-4.322, 4.549, 7.506], [-2.185, 9.192, 7.527], [-0.003, 4.591, 7.578], [-2.137, 3.034, 7.569], [-6.482, 9.184, 7.582], [-4.321, 10.738, 7.633], [-4.381, 6.154, 9.569], [-2.18, 7.59, 9.619], [2.166, 7.597, 9.716], [0.004, 6.043, 9.807], [-6.479, 7.708, 9.796], [-8.6, 6.106, 9.876], [-2.32, 9.206, 11.653], [-4.433, 4.547, 11.65], [-2.106, 3.222, 11.658], [2.223, 3.28, 11.868], [0.033, 4.659, 12.036], [-4.266, 10.864, 12.2], [-2.199, 7.145, 13.62], [-4.719, 6.06, 13.778], [-2.37, 2.073, 14.085], [-6.218, 8.126, 14.403], [-0.345, 8.228, 15.361], [-5.334, 4.479, 15.432], [-2.206, 4.835, 15.673], [-3.333, 8.978, 15.67], [-0.152, 0.98, 15.709], [-6.925, 5.393, 17.08], [0.067, 3.427, 17.179], [-1.364, 7.304, 17.368], [-4.895, 10.801, 17.308], [-3.616, 6.655, 17.435], [-2.091, 2.565, 17.519], [-6.039, 8.169, 17.66], [1.225, 6.043, 17.712], [-4.525, 3.931, 17.984], [-1.684, 5.01, 19.32], [-3.128, 9.073, 19.32], [-0.242, 0.976, 19.323], [0.927, 3.672, 19.384], [-0.507, 7.669, 19.506], [-6.312, 5.701, 19.368], [3.128, 4.432, 19.727], [-2.662, 2.363, 19.868], [-4.126, 6.44, 19.811], [1.089, 5.953, 21.264], [-4.759, 3.953, 21.314], [-6.156, 8.028, 21.251], [-0.484, 3.154, 21.248], [-1.996, 7.177, 21.28], [-3.355, 11.304, 21.263], [3.092, 4.406, 22.694], [-2.704, 2.365, 22.618], [-4.22, 6.41, 22.668], [0.91, 3.635, 23.147], [-0.547, 7.689, 23.145], [-6.413, 5.646, 23.332], [-0.252, 0.959, 23.141], [-1.684, 5.002, 23.15], [-3.137, 9.063, 23.139], [1.256, 6.04, 24.831], [-4.56, 4.018, 24.835], [-5.96, 8.063, 24.846], [-4.629, 10.854, 24.96], [-1.92, 2.654, 24.87], [-3.295, 6.716, 24.845], [-6.668, 5.537, 26.245], [0.279, 3.386, 25.457], [-1.15, 7.492, 25.532], [-0.432, 0.908, 26.806], [-1.767, 4.941, 26.786], [-3.295, 9.014, 26.794], [2.455, 4.186, 26.733], [1.054, 8.313, 26.732], [-4.472, 6.277, 26.772]]}, "structure_relaxed_in_r2scan": {"lattice_angstrom": [[4.324, 6.115, 0.0], [-8.647, 6.115, 0.0], [1.926, 2.375, 45.826]], "species": ["Si", "Si", "Lu", "Lu", "Lu", "Si", "Si", "Si", "Si", "Lu", "Lu", "Lu", "Zn", "Lu", "Zn", "Te", "Te", "Te", "Te", "Te", "Zn", "Zn", "Te", "Zn", "Zn", "Zn", "Te", "Te", "Zn", "Te", "Te", "Te", "Zn", "Te", "Zn", "Zn", "Te", "Te", "Te", "Zn", "Zn", "Zn", "Te", "Te", "Te", "Zn", "Zn", "Zn", "Te", "Te", "Te", "Zn", "Zn", "Zn", "Te", "Te", "Te", "Zn", "Zn", "Zn", "Te", "Te", "Te", "Zn", "Zn", "Zn", "Te", "Te", "Te", "Zn", "Zn", "Zn", "Te", "Zn", "Te", "Zn", "Zn", "Te", "Zn", "Te", "Te", "Zn", "Te", "Zn", "Zn", "Te", "Zn", "Zn", "Te", "Te", "Te", "Zn", "Te", "Te", "Zn", "Si", "Lu", "Lu", "Lu", "Si", "Si", "Si", "Si", "Si", "Si", "Lu", "Lu", "Lu", "Lu", "Lu", "Lu", "Si", "Si", "Si", "Si", "Si", "Si", "Lu", "Lu", "Lu", "Si", "Si", "Si", "Si", "Si", "Si", "Si", "Si", "Si", "Lu", "Lu", "Lu", "Lu", "Lu", "Lu", "Si", "Si", "Si", "Si", "Si", "Si", "Lu", "Lu", "Lu", "Si", "Si", "Si"], "cartesian_positions_angstrom": [[-3.273, 4.996, -17.353], [-4.792, 9.005, -17.066], [-2.242, 7.71, -17.299], [-3.648, 11.61, -17.321], [-0.74, 3.788, -17.2], [0.413, 6.436, -17.045], [-5.471, 4.229, -16.855], [2.697, 7.183, -16.871], [-7.025, 8.253, -16.804], [2.181, 4.682, -15.548], [-3.544, 2.67, -15.499], [-5.137, 6.627, -15.451], [-2.39, 5.705, -15.112], [-0.023, 1.576, -14.519], [-2.172, 8.258, -14.505], [-3.852, 10.892, -14.124], [-0.316, 4.462, -13.949], [-4.358, 4.57, -13.465], [2.149, 7.581, -12.118], [-6.466, 7.822, -12.07], [-8.543, 6.145, -11.794], [-0.047, 6.125, -11.776], [-2.146, 7.724, -11.809], [-4.332, 6.307, -11.531], [-2.173, 2.989, -9.873], [-6.482, 9.21, -9.798], [-0.027, 4.545, -9.708], [-4.305, 10.722, -9.706], [-2.124, 9.237, -9.662], [-4.287, 4.597, -9.568], [2.152, 7.65, -7.62], [-6.481, 7.675, -7.61], [0.002, 6.106, -7.554], [-2.147, 7.654, -7.548], [-0.002, 0.03, -7.542], [-4.316, 6.164, -7.478], [-4.324, 4.586, -5.405], [-4.324, 10.701, -5.405], [0.0, 4.586, -5.405], [-2.162, 9.172, -5.405], [-6.486, 9.172, -5.405], [-2.162, 3.057, -5.405], [-2.162, 7.643, -3.243], [-6.486, 7.643, -3.243], [-2.162, 1.529, -3.243], [-4.324, 6.115, -3.243], [-8.647, 6.115, -3.243], [0.0, 6.115, -3.243], [-4.324, 4.586, -1.081], [-4.324, 10.701, -1.081], [0.0, 4.586, -1.081], [-2.162, 9.172, -1.081], [-6.486, 9.172, -1.081], [-2.162, 3.057, -1.081], [-2.162, 7.643, 1.081], [-6.486, 7.643, 1.081], [-2.162, 1.529, 1.081], [-4.324, 6.115, 1.081], [-8.647, 6.115, 1.081], [0.0, 6.115, 1.081], [-4.324, 4.586, 3.243], [-4.324, 10.701, 3.243], [0.0, 4.586, 3.243], [-2.162, 9.172, 3.243], [-6.486, 9.172, 3.243], [-2.162, 3.057, 3.243], [-2.162, 7.643, 5.405], [-6.486, 7.643, 5.405], [-2.162, 1.529, 5.405], [-4.324, 6.115, 5.405], [-8.647, 6.115, 5.405], [0.0, 6.115, 5.405], [-4.326, 4.546, 7.489], [-2.192, 9.192, 7.534], [-0.001, 4.592, 7.564], [-2.137, 3.038, 7.576], [-6.483, 9.189, 7.588], [-4.322, 10.741, 7.619], [-4.393, 6.148, 9.565], [-2.187, 7.579, 9.605], [2.166, 7.598, 9.703], [0.004, 6.044, 9.803], [-6.482, 7.71, 9.781], [-8.6, 6.106, 9.88], [-2.33, 9.186, 11.654], [-4.446, 4.539, 11.622], [-2.118, 3.222, 11.656], [2.216, 3.277, 11.868], [0.028, 4.658, 12.009], [-4.27, 10.856, 12.171], [-2.217, 7.141, 13.632], [-4.748, 6.056, 13.753], [-2.387, 2.038, 14.062], [-6.227, 8.136, 14.389], [-0.336, 8.278, 15.369], [-5.349, 4.504, 15.408], [-2.312, 4.796, 15.656], [-3.34, 8.964, 15.677], [-0.154, 1.02, 15.728], [-6.928, 5.38, 17.09], [0.049, 3.445, 17.186], [-1.349, 7.337, 17.383], [-4.897, 10.809, 17.296], [-3.581, 6.662, 17.449], [-2.102, 2.572, 17.518], [-6.035, 8.16, 17.686], [1.242, 6.046, 17.782], [-4.526, 3.928, 18.002], [-1.664, 5.015, 19.263], [-3.112, 9.098, 19.275], [-0.214, 0.99, 19.269], [0.93, 3.668, 19.399], [-0.503, 7.673, 19.528], [-6.305, 5.71, 19.382], [3.111, 4.438, 19.744], [-2.657, 2.355, 19.885], [-4.125, 6.446, 19.825], [1.072, 5.936, 21.275], [-4.793, 3.953, 21.312], [-6.169, 8.033, 21.254], [-0.487, 3.15, 21.252], [-2.008, 7.155, 21.276], [-3.327, 11.322, 21.275], [3.124, 4.415, 22.72], [-2.698, 2.365, 22.616], [-4.21, 6.395, 22.67], [0.93, 3.647, 23.119], [-0.552, 7.702, 23.122], [-6.436, 5.635, 23.363], [-0.24, 1.006, 23.203], [-1.664, 5.009, 23.213], [-3.118, 9.039, 23.182], [1.286, 6.045, 24.799], [-4.547, 4.032, 24.847], [-5.945, 8.068, 24.856], [-4.601, 10.861, 24.988], [-1.957, 2.641, 24.882], [-3.306, 6.716, 24.861], [-6.628, 5.565, 26.349], [0.249, 3.381, 25.396], [-1.15, 7.492, 25.464], [-0.43, 0.913, 26.84], [-1.789, 4.927, 26.8], [-3.28, 9.013, 26.851], [2.44, 4.173, 26.791], [1.057, 8.292, 26.764], [-4.427, 6.279, 26.822]]}}], "notes_on_the_results": {"notes": ["in cells 1 and 2 the two interfaces together are rich in the semiconductor's anions, as the search could choose among a face's endings and add atoms; a real contact with fewer to draw on could have another barrier", "in 1 of its 3 cells the two crystals have mixed, so the interface isn't abrupt: the barrier there is that of the mixed layer found, and not of the contact's own crystal and face, and the interface energy includes the heat of that reaction, as far as this thin cell and short search let it go", "the search could add or remove atoms at the chemical potentials given, as if from a reservoir, and the interface energy includes what that gained; had the two crystals been their only source, with pure elements left over, the same cells would give 0.58 J/m², or less if those elements reacted in turn", "the calculated gap is 0.2 to 0.4 eV narrower than the measured one"]}, "run_times": ["structure search with the learned potential PET-MAD, 5 runs (79 to 147 atoms): 475 to 1,053 s each on 16 vCPUs (AMD EPYC, Intel Xeon).", "r²SCAN relaxation in our DFT code, 3 runs (79 to 147 atoms): 106 to 1,418 s each on 16 vCPUs (AMD EPYC, Intel Xeon).", "r²SCAN single point in our DFT code, 2 runs (79 to 93 atoms): 283 to 373 s each on 16 vCPUs (AMD EPYC, Intel Xeon).", "r²SCAN single point in our DFT code (147 atoms): 509 s on 60 vCPUs (Intel Xeon)."]}